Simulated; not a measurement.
{"formula": "ZnO", "space_group": "P6_3mc", "property": "the electronic and static permittivities, Born charges and optical vibrations at Γ", "method": {"name": "the dielectric response, starting from the crystal as relaxed in PBE+D3", "program": "our DFT code", "run_in": "PBE+D3", "as_run": ["Our DFT code calculated the response to a field and the vibrations at Γ by perturbation theory in PBE+D3, for the relaxed crystal. The k-mesh may be coarse for the vibrations. It wasn't refined further, since a small error in their forces would change the static permittivity by under 4%."], "by_quantity": ["birefringence: PBE+D3, of the electrons alone, at long wavelengths; in size", "refractive index: PBE+D3, of the electrons alone, at long wavelengths"], "in_general": "Perturbation theory gives the electronic permittivity and, except in most magnets, the Born charges. Where it can't take the ground state's functional, another stands in. Harmonic vibrations give the ions' part. Against measurements, r²SCAN's electronic permittivity was typically 5% off (HSE06's 2%), at worst 31% high or 66% low, and the top frequency 3%. Across 120 crystals, r²SCAN's static permittivity was typically 4% off below 20, and 21% above. Our DFT code gives the electrons' response and force constants. A repeat uses VASP. Our own scripts take slopes where runs give only forces or Berry phases, impose symmetry and sum rules, find the modes, and apply Gonze and Lee's formulas.", "caveats": ["In our tests r²SCAN's ε∞ was 7% above measurement in GaAs, but 29% in Cu₂O, whose band edge has d states."]}, "caution": "Some of these results are doubtful; see the notes after them.", "values": {"electronic_permittivity": 5.15, "static_permittivity": 10.3, "refractive_index": 2.269, "birefringence": 0.013, "lowest_optical_vibration_at_Γ_in_cm⁻¹": 87, "highest_vibration_at_Γ_without_the_longitudinal_shift_in_cm⁻¹": 525, "highest_vibration_at_Γ_with_the_longitudinal_shift_in_cm⁻¹": 534}, "structure": {"cell": {"a": 3.255, "c": 5.255}, "sites": [["Zn", "2b", "1/3", "2/3", 0], ["O", "2b", "1/3", "2/3", 0.3789]], "relaxed_in": "PBE+D3", "starting_structure": "a measured one from the Crystallography Open Database"}, "notes_on_the_results": {"notes": ["Our DFT code calculated the response to a field and the vibrations at Γ by perturbation theory in PBE+D3, for the relaxed crystal. The k-mesh may be coarse for the vibrations. It wasn't refined further, since a small error in their forces would change the static permittivity by under 4%.", "Electronic permittivity ε∞, with the ions held: 5.13 in the plane of a and b and 5.19 along c, with a mean of 5.15. Well below the gap and above the vibrations, the mean gives a refractive index of 2.269, and the birefringence is 0.013, with the higher index for a field along c. In PBE+D3, whose gaps are usually too narrow, the least direct gap is only 0.78 eV, so the index and the figures that follow from it may be too large. In our tests r²SCAN's ε∞ was 7% above measurement in GaAs, but 29% in Cu₂O, whose band edge has d states.", "Born charges in e, as means over directions: Zn +2.14, O −2.14. For a shift and a field along c they are +2.18 and −2.18.", "Static permittivity, with the ions free and the cell held: 10.0 in the plane of a and b and 10.9 along c, with a mean of 10.3. Of the 5.19 that the ions add to the mean, 3.27 comes from the vibration at 382 cm⁻¹ (kinetic energy 80% O and 20% Zn) and 1.92 from that at 362 cm⁻¹ (80% O and 20% Zn). The polar vibrations' mean frequency, weighted by what each adds and taken over inverse squares, is 374 cm⁻¹.", "Optical vibrations at Γ, without the longitudinal shift, in cm⁻¹: 87 (×2), 250, 362*, 382* (×2), 413 (×2), 525. Those marked * are infrared-active. The lowest one's kinetic energy is 86% Zn and 14% O, and the highest one's 98% O. With the field that a long polar wave brings, the highest frequency in any direction is 534 cm⁻¹, and that vibration's kinetic energy is 80% O and 20% Zn."], "on_the_method": {"caveats": ["In PBE+D3, whose gaps are usually too narrow, the least direct gap is only 0.78 eV, so the index and the figures that follow from it may be too large."]}}, "run_times": {"this_calculation": ["Our DFT code, PBE+D3 DFPT Γ-point phonons, permittivity and Born charges with their ground state (4 atoms, 1,008 k-points, 3,240-point non-uniform k-mesh for the field's response in a reduced basis): 77 s on 4 vCPUs (Intel Xeon)."]}}